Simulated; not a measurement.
{"formula": "LaIrPO", "space_group": "P4/nmm", "property": "plasma frequency and Fermi velocity", "method": {"name": "r²SCAN", "program": "The DFT code and BoltzTraP2 26.3.1", "known_error": "In our tests on 28 metals, its plasma frequencies missed the measured ones by 13% in the median and were mostly too high, most of all in the magnets Fe and FeSn, at 1.7 and 2.6 times the measured."}, "notes": ["BoltzTraP2 interpolated the bands from 360 irreducible k-points. The sums over the Fermi surface are at 300 K, without spin–orbit coupling. The plasma frequency is Drude's, unscreened. All electrons are taken to have one mean free path λ, which isn't calculated. Correlations that make electrons heavier are left out."], "values": {"plasma_frequency_eV": 3.31, "rms_fermi_velocity_1e5_m_per_s": 5.32, "resistivity_times_mean_free_path_1e-16_ohm_m2": 24.1, "lowest_plasma_frequency_eV": 0.66, "highest_plasma_frequency_eV": 4.02, "resistivity_times_mean_free_path_along_best_axis_1e-16_ohm_m2": 16.4, "resistivity_times_mean_free_path_along_worst_axis_1e-16_ohm_m2": 450}, "structure": {"origin_choice": 2, "cell": {"a": 3.999, "c": 8.685}, "sites": [["La", "2c", 0.25, 0.25, 0.3554], ["Ir", "2a", 0.75, 0.25, 0], ["P", "2c", 0.25, 0.25, 0.8534], ["O", "2b", 0.75, 0.25, 0.5]], "relaxed_in": "r²SCAN", "starting_structure": "a calculated one from the Alexandria database"}, "ground_state": {"method": "r²SCAN", "program": "dft", "energy_above_hull_meV_per_atom": 0, "magnetic_order": "none"}, "notes_on_the_results": {"notes": ["The plasma frequency is 4.02 eV in the ab plane and 0.66 along c, with a root mean square of 3.31. On their own k-mesh, these sums have 0.26 states per eV and atom at the Fermi level.", "The resistivity times λ is 16.4 × 10⁻¹⁶ Ω m² in the ab plane and 450 along c, with a harmonic mean of 24.1."]}, "run_times": {"this_property": ["r²SCAN single point with band energies, 2 runs (8 atoms, 294 k-points): 15 s (bands at 65 k-points) and 21 s (bands at 147 k-points) on 4 vCPUs (AMD EPYC).", "r²SCAN single point with band energies, 3 runs (8 atoms, 294 k-points): from 13 s (bands at 320 k-points) to 15 s (bands at 360 k-points) on 16 vCPUs (AMD EPYC), summing to 42 s.", "BoltzTraP2, band interpolation and Boltzmann transport, 3 runs (8 atoms, 4 bands): from 4 s (65 irreducible k-points) to 4 s (360 irreducible k-points) on 4 vCPUs (AMD EPYC), summing to 12 s.", "Together these used 14 vCPU-minutes."]}}